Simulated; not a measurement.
{"material": "amorphous Al₅₄Si₃₆La₁₀ oxide", "family": "amorphous high-κ oxides", "design": {"base": "Al", "second": "Si", "second_percent": 36, "third": "La", "third_percent": 10, "fourth": null, "fourth_percent": 0, "nitrogen": 0}, "nominal_atomic_percent": {"Al": 20.15, "La": 3.73, "O": 62.69, "Si": 13.43}, "method": "One cell of this glass, which learned potentials quenched from the melt and DFT then relaxed. One cell's values scatter about the glass's. Springs kept the hot anions from pairing. So fast a quench leaves more disorder than a real glass has, and the composition may really crystallise or unmix. VASP then calculated the cells in r²SCAN+rVV10 at one k-point, without spin. A cell counts as relaxed if no force is over 0.15 eV/Å. A learned potential proposes how the ions follow a strain or a field, and directions in which it slides are pinned. That can leave one cell's modulus a fifth too high. The moduli are Voigt's averages, an upper bound. Neighbours are counted within 1.32 times the cation's usual distance to its three nearest anions, and their means are over the cations. The mean bond length averages each kind of bond's median. The formation energy is from the elements' crystals and molecules, whose runs had their own cutoff and k-meshes, with no correction. The electrons' responses are plain r²SCAN's. The spectrum is of independent electrons on a finer mesh, with the empty bands raised by HSE06's shift. Tauc's line is fitted where α is 30,000 to 200,000 per cm, and no gap is given where it ends well below the cells' lowest transitions. The index is at 633 nm, from ε∞ in a finite field, with that spectrum's dispersion.", "check_against_measurements": {"summary": "Against measurements on dense films and bulk glasses of oxides and oxynitrides, this method's mean error, and its root-mean-square error in a change, were: density 1% low and 5% (45 cases); Young's modulus 18% low and 21% (29 cases); index 1% high and 3% (34 cases); dielectric constant κ 3% low and 37% (76 cases); Tauc gap 13% low and 23% (31 cases, and 1 with no value). Over amorphous materials of all sorts, they were 1% high and 2% for 50 bond lengths, and 1% high and 13% for 53 coordination numbers. No formation energy or thermal conductivity was compared.", "properties": {"density": {"bar": "met", "least_change_taken_as_resolved": "12%"}, "Young's modulus": {"bar": "missed, with an error in a change of 21% (23% among films), against a bar of 11% and 64% for predicting no change", "least_change_taken_as_resolved": "26%"}, "refractive index": {"bar": "missed, with an error in a change of 4.1% among films, against a bar of 3.5% and 19% for predicting no change", "least_change_taken_as_resolved": "7%"}, "dielectric constant κ": {"bar": "missed, with an error in a change of 37% (45% among films), against a bar of 15% and 90% for predicting no change", "least_change_taken_as_resolved": "57%"}, "Tauc gap": {"bar": "missed, with an error in a change of 23%, against a bar of 9% and 39% for predicting no change", "least_change_taken_as_resolved": "26%"}, "mean bond length": {"bar": "missed, with an error in a change of 2.7% among films, against a bar of 2% and 22% for predicting no change", "least_change_taken_as_resolved": "4%"}, "mean coordination number": {"bar": "missed, with an error in a change of 13% (15% among films), against a bar of 10% and 69% for predicting no change", "least_change_taken_as_resolved": "17%"}}}, "atoms_in_the_cell": {"Al": 21, "La": 3, "O": 64, "Si": 14}, "density_g_per_cm3": 3.064, "youngs_modulus_gpa": 87.779, "mean_coordination": 4.5, "mean_bond_length_angstrom": 1.862, "formation_energy_ev_per_atom": -3.15, "static_dielectric_constant": 8.678, "refractive_index": 1.621, "tauc_gap_ev": 6.416, "bulk_modulus_gpa": 63.922, "shear_modulus_gpa": 34.528, "electronic_dielectric_constant": 2.596, "hse06_gap_between_levels_at_gamma_ev": 4.964, "failures": [], "structure_from_the_learned_potential": {"cubic_cell_side_angstrom": 10.92, "positions_angstrom": {"Al": [[0.292, 1.942, 8.689], [8.018, 6.831, 0.865], [5.675, 1.849, 9.49], [2.534, 6.387, 9.587], [4.05, 2.249, 1.392], [10.361, 9.585, 3.603], [3.034, 1.117, 9.899], [10.407, 1.759, 3.425], [2.595, 5.041, 7.372], [5.106, 6.688, 2.526], [9.854, 8.592, 10.137], [0.028, 5.747, 0.244], [1.138, 2.614, 0.683], [10.221, 7.097, 2.962], [0.785, 2.823, 6.188], [1.512, 5.543, 4.437], [8.027, 0.223, 2.124], [8.783, 6.479, 5.993], [6.593, 2.471, 5.904], [4.781, 0.842, 4.665], [3.371, 9.197, 8.596]], "La": [[6.226, 5.311, 8.89], [1.815, 8.974, 0.62], [8.646, 3.557, 0.539]], "O": [[1.242, 5.628, 8.412], [0.261, 7.443, 10.516], [4.747, 7.371, 6.398], [0.322, 6.725, 4.252], [6.846, 7.276, 2.207], [8.96, 8.359, 3.391], [5.863, 2.27, 4.269], [7.295, 4.244, 3.086], [2.826, 8.245, 4.689], [3.747, 5.444, 8.648], [9.36, 10.754, 6.755], [4.391, 5.73, 1.253], [5.321, 3.295, 1.811], [10.604, 1.568, 1.104], [6.598, 3.298, 9.664], [0.311, 10.143, 5.024], [5.252, 6.063, 4.165], [2.602, 10.408, 9.611], [9.628, 6.173, 1.53], [6.644, 8.141, 4.674], [2.387, 5.413, 2.93], [6.605, 0.658, 8.713], [4.153, 8.192, 2.432], [1.219, 1.595, 3.291], [7.228, 9.417, 7.331], [0.785, 1.09, 7.192], [9.605, 8.809, 8.476], [4.056, 1.823, 8.519], [0.942, 4.087, 5.106], [3.595, 1.449, 5.792], [7.373, 5.496, 10.89], [10.895, 3.444, 7.771], [9.599, 3.292, 3.231], [1.583, 2.187, 9.854], [2.328, 1.055, 1.04], [3.245, 7.932, 9.873], [2.497, 8.302, 7.362], [2.577, 6.04, 5.924], [10.502, 1.756, 5.262], [9.639, 5.67, 7.241], [3.867, 1.351, 2.984], [9.108, 8.17, 6.012], [2.769, 3.489, 1.119], [0.129, 4.042, 0.816], [8.908, 5.671, 4.434], [4.73, 9.937, 7.822], [2.537, 3.335, 7.048], [7.427, 1.852, 2.205], [4.563, 1.446, 10.836], [8.029, 3.333, 5.485], [10.732, 10.103, 10.689], [9.98, 5.054, 9.76], [0.229, 8.59, 2.373], [7.014, 6.164, 6.405], [1.982, 5.818, 0.282], [8.408, 8.236, 0.041], [6.154, 0.718, 6.159], [8.417, 0.271, 0.448], [5.315, 3.287, 6.851], [4.635, 10.095, 4.336], [2.444, 10.078, 2.861], [6.981, 9.937, 2.735], [9.528, 0.195, 3.139], [9.823, 1.53, 9.597]], "Si": [[2.923, 5.11, 1.477], [6.414, 2.91, 2.864], [7.332, 8.489, 3.272], [9.909, 0.56, 10.907], [8.557, 4.132, 4.159], [10.71, 0.325, 6.056], [6.155, 10.602, 7.52], [2.386, 0.76, 2.664], [3.913, 2.425, 7.005], [3.61, 9.14, 3.612], [3.16, 7.596, 6.109], [8.835, 9.239, 7.167], [10.599, 5.015, 8.282], [5.928, 6.862, 5.396]]}}, "structure_relaxed_by_dft": {"cubic_cell_side_angstrom": 10.916, "positions_angstrom": {"Al": [[0.297, 1.947, 8.681], [8.019, 6.85, 0.867], [5.675, 1.841, 9.491], [2.523, 6.386, 9.578], [4.049, 2.254, 1.397], [10.354, 9.58, 3.592], [3.029, 1.118, 9.913], [10.408, 1.758, 3.405], [2.594, 5.029, 7.36], [5.111, 6.677, 2.516], [9.866, 8.603, 10.148], [0.031, 5.747, 0.247], [1.139, 2.624, 0.681], [10.21, 7.083, 2.968], [0.784, 2.818, 6.178], [1.515, 5.534, 4.433], [8.015, 0.233, 2.122], [8.775, 6.474, 5.987], [6.599, 2.458, 5.909], [4.787, 0.837, 4.663], [3.36, 9.197, 8.594]], "La": [[6.205, 5.307, 8.875], [1.831, 8.967, 0.625], [8.646, 3.576, 0.552]], "O": [[1.244, 5.624, 8.398], [0.265, 7.439, 10.51], [4.735, 7.361, 6.392], [0.332, 6.723, 4.248], [6.842, 7.275, 2.204], [8.953, 8.353, 3.394], [5.87, 2.261, 4.273], [7.29, 4.25, 3.092], [2.819, 8.25, 4.692], [3.738, 5.442, 8.641], [9.357, 10.743, 6.756], [4.391, 5.731, 1.237], [5.3, 3.318, 1.832], [10.606, 1.575, 1.121], [6.596, 3.294, 9.658], [0.311, 10.136, 5.012], [5.251, 6.052, 4.156], [2.598, 10.405, 9.614], [9.616, 6.168, 1.528], [6.632, 8.141, 4.673], [2.398, 5.405, 2.932], [6.607, 0.652, 8.711], [4.152, 8.179, 2.434], [1.222, 1.591, 3.293], [7.222, 9.393, 7.34], [0.787, 1.089, 7.185], [9.592, 8.796, 8.487], [4.052, 1.808, 8.523], [0.947, 4.08, 5.097], [3.594, 1.426, 5.791], [7.382, 5.528, 10.865], [10.892, 3.443, 7.758], [9.594, 3.287, 3.224], [1.584, 2.195, 9.85], [2.33, 1.061, 1.036], [3.247, 7.926, 9.865], [2.481, 8.296, 7.365], [2.57, 6.032, 5.916], [10.495, 1.75, 5.249], [9.635, 5.668, 7.232], [3.871, 1.35, 2.986], [9.108, 8.161, 6.014], [2.764, 3.488, 1.119], [0.128, 4.047, 0.827], [8.909, 5.676, 4.424], [4.722, 9.923, 7.813], [2.531, 3.321, 7.048], [7.409, 1.859, 2.196], [4.566, 1.456, 10.838], [8.034, 3.329, 5.489], [10.734, 10.115, 10.685], [9.987, 5.05, 9.757], [0.222, 8.582, 2.362], [7.01, 6.161, 6.396], [1.976, 5.813, 0.279], [8.435, 8.28, 0.097], [6.16, 0.704, 6.156], [8.412, 0.29, 0.449], [5.31, 3.271, 6.847], [4.639, 10.088, 4.329], [2.449, 10.072, 2.852], [6.973, 9.94, 2.733], [9.519, 0.195, 3.132], [9.827, 1.549, 9.6]], "Si": [[2.925, 5.109, 1.471], [6.403, 2.918, 2.869], [7.325, 8.488, 3.271], [9.906, 0.575, 10.908], [8.56, 4.13, 4.159], [10.705, 0.321, 6.05], [6.152, 10.587, 7.519], [2.389, 0.759, 2.661], [3.905, 2.406, 7.005], [3.609, 9.133, 3.61], [3.143, 7.589, 6.108], [8.831, 9.229, 7.171], [10.597, 5.012, 8.274], [5.918, 6.857, 5.39]]}}, "run_times": ["melt and quench on the learned potential PET-MAD-S 1.6 (with VASP's single points, to correct its pressure), 6 runs (99 to 102 atoms): 6,544 to 6,949 s each on 4 vCPUs (AMD EPYC).", "r²SCAN+rVV10 relaxation in VASP, 6 runs (99 to 102 atoms): 292 to 784 s each on 16 vCPUs (AMD EPYC).", "r²SCAN response to a field in VASP, 4 runs (99 to 102 atoms): 808 to 1,829 s each on 16 vCPUs (AMD EPYC, Intel Xeon).", "r²SCAN+rVV10 force constants in VASP, 4 runs (99 to 102 atoms): 543 to 954 s each on 16 vCPUs (AMD EPYC, Intel Xeon).", "r²SCAN+rVV10 elastic constants in VASP, 6 runs (99 to 102 atoms): 936 to 1,647 s each on 16 vCPUs (AMD EPYC, Intel Xeon).", "HSE06 levels in VASP, 4 runs (99 to 102 atoms): 123 to 182 s each on 16 vCPUs (AMD EPYC).", "r²SCAN optical spectrum in VASP, 4 runs (99 to 102 atoms): 566 to 955 s each on 16 vCPUs (AMD EPYC, Intel Xeon).", "r²SCAN response to a field in VASP (again, by damped steps, as the Born charges had missed their sum rule) (102 atoms): 2,809 s on 16 vCPUs (AMD EPYC)."]}